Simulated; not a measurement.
{"formula": "LiBaB3S6", "space_group": "Cc", "property": "lattice thermal conductivity", "of": {"temperature_K": 300}, "method": {"name": "the phonons' Boltzmann equation with three-phonon, four-phonon and isotope scattering, and wave-like tunnelling between branches, on forces from r²SCAN", "program": "The DFT code, phono3py 4.13 and FourPhonon 1.3, with our own scripts for the force constants", "known_error": "In our tests near 300 K, some in PBEsol, crystals that were too anharmonic for this method or had imaginary modes came out at 0.3 to 4 times the measured value."}, "notes": ["An element's sites are numbered in the order in which the structure lists them.", "Wavevectors q are in the reciprocal axes of the conventional cell.", "The remaining notes are on the crystal's structure and ground state.", "The gap in r²SCAN is typically 20 to 30% too narrow, by our tests."], "caution": "Some of these results are doubtful; see the notes after them.", "structure": {"cell": {"a": 15.182, "b": 8.879, "c": 8.284, "beta": 117.45}, "sites": [["Li", "4a", 0, 0.1007, 0], ["Ba", "4a", 0.1577, 0.379, 0.4544], ["B", "4a", 0.1973, 0.042, 0.8814], ["B", "4a", 0.3281, 0.315, 0.9048], ["B", "4a", 0.417, 0.0003, 0.98], ["S", "4a", 0.0209, 0.3819, 0.0247], ["S", "4a", 0.0822, 0.0375, 0.3443], ["S", "4a", 0.2061, 0.2466, 0.8654], ["S", "4a", 0.2982, 0.0888, 0.4245], ["S", "4a", 0.3279, 0.4921, 0.3475], ["S", "4a", 0.4404, 0.202, 0.9879]], "relaxed_in": "r²SCAN", "starting_structure": "a measured one from the Crystallography Open Database"}, "values": {"conductivity_W_per_m_K": null}, "ground_state": {"method": "r²SCAN", "program": "dft", "energy_above_hull_meV_per_atom": 0, "magnetic_order": "none"}, "notes_on_the_results": {"notes": ["The conductivity isn't settled, since the calculation gives its phonons a mean width of 9.2% of their frequencies, which is too wide for the method, whose limit is 8%. That width may be the method's error, since the crystal has stiff bonds, with phonons up to 953 cm⁻¹, and where such bonds swing, as in a molecular ion, this method can overstate four-phonon scattering. Without four-phonon scattering, whose calculated rates are unsure once they are so high, the mean width would be 1.9%. The fitted force constants give no imaginary phonon.", "The solution itself came to 0.56 W/(m K), as a mean over directions. That and the figures below may be far off, and count as no values. In our tests, crystals that were too anharmonic mostly came out at 0.4 to 0.9 times their measured conductivities, but CuI at 4 times. The force constants were fitted to the forces in 142 randomly displaced supercells, with Born charges found by perturbation theory with r²SCAN.", "By direction, the solution came to 0.66 W/(m K) along a, 0.68 along b and 0.35 along c, and its principal values are 0.33, 0.68 and 0.68. The lowest lies 12° from c.", "The heat capacity is 1.41 MJ/(m³ K). In displacements as large as classical thermal motion's, the cubic forces are 16% of the harmonic ones. The strongest bonds set that figure, which says little of a loosely held atom. Over all the modes, most of which carry little heat, the phonons' widths are on average 9.2% of their frequencies, and would be 1.9% without four-phonon scattering. Four-phonon collisions make 33% of the scattering of those that carry the heat.", "Half of the heat is carried by phonons below 25 cm⁻¹, and nine tenths below 138, in a spectrum that reaches 953 and whose widest gap runs from 483 to 804. Half is carried by free paths of over 19 nm, in modes that hold 0.29% of the heat capacity. Half is carried by phonons that are faster than 2.0 km/s, and half by those that live longer than 8.3 ps. These medians follow whichever modes still carry the heat, so more scattering can raise them. Those figures are of the mean over directions. In the worst one, half of the heat is carried by modes that hold 0.25% of the heat capacity, and the carriers' velocities have a median component that way of 1.1 km/s, and their lifetimes a median of 6.7 ps. In the best, those are 0.15%, 1.7 km/s and 8.6 ps.", "By frequency, in steps of 50 cm⁻¹ from zero, the shares of the heat are 81, 6, 4, 0, 1 and 4%, with 4% above 300. By branch, counted from the lowest at each wavevector, the first 6 carry 30, 36, 13, 2, 0 and 1%, and the other 60 together 18%.", "These are the 8 modes with the largest shares of the heat on this mesh of 294 wavevectors, each with its number of equivalent wavevectors, its frequency, speed and lifetime, and their joint share: branch 1 at q = (0, 0, 1/7), ×2, 10 cm⁻¹, 2.3 km/s, 58 ps, 8.8%; branch 3 at q = (0, 1/7, 1/7), ×4, 29 cm⁻¹, 3.7 km/s, 8.5 ps, 5.4%; branch 2 at q = (0, 1/7, 0), ×2, 14 cm⁻¹, 2.6 km/s, 34 ps, 4.9%; branch 2 at q = (0, 1/7, 1/7), ×4, 17 cm⁻¹, 2.1 km/s, 21 ps, 4.2%; branch 3 at q = (0, 1/7, 0), ×2, 25 cm⁻¹, 4.3 km/s, 10 ps, 4.2%; branch 2 at q = (0, 0, 1/7), ×2, 10 cm⁻¹, 1.7 km/s, 46 ps, 3.9%; branch 2 at q = (1/3, 0, 0), ×2, 21 cm⁻¹, 2.5 km/s, 18 ps, 3.5%; branch 1 at q = (1/3, 0, −1/7), ×2, 14 cm⁻¹, 2.0 km/s, 24 ps, 3.0%. The modes nearest Γ also stand for the longer waves that the mesh misses, so their shares, and those of the lowest frequencies, depend on the mesh. The four-phonon rates are sampled at random, so the lifetime and share of a mode that is scattered mostly that way can be far off.", "It would be 73% higher without four-phonon scattering, 1% higher with one isotope of each element, and the same by relaxation times, which treat every collision as resisting the flow. The rise without four-phonon scattering is more than those collisions' share suggests, partly since it rests on modes with little other scattering, which are sampled coarsely. Tunnelling between modes gives 35% of it, or 0.20 W/(m K), which is left out of the shares of the heat above. Our own correction for the longest sound waves, which phono3py's mesh samples poorly, gives 13% of the conductivity. In grains of 100 nm, whose walls scatter every phonon, it is 0.48 W/(m K), or 86% as much. That includes 0.20 W/(m K) of tunnelling, which was calculated again with the walls' scattering added to the modes' widths. Of the heat in those grains, tunnelling aside, half is carried below 29 cm⁻¹ and nine tenths below 251, and the lowest three branches carry 73%. With tunnelling, the conductivity within such a grain is 0.56 W/(m K) along a, 0.58 along b and 0.31 along c. Tunnelling isn't calculated again for the mean values without four-phonon scattering and with one isotope of each element, but is held at 0.20 W/(m K).", "By the fitted force constants, the lowest optical mode at Γ is 35 cm⁻¹, moving the atoms mostly along a, with 49% of its kinetic energy on Ba and 44% on S (13% on S6); and the lowest mode of the waves that double the cell, at q = (1/2, 1/2, 0), is 28 cm⁻¹, moving the atoms mostly along c, with 50% of its kinetic energy on Ba and 45% on S (12% on S5 and 11% on S3). Under 40 cm⁻¹ the fit can be off by tens of cm⁻¹, and can hide a weak instability. A mode can be low because its atoms are heavy, so these shares needn't show which atom is held most loosely.", "At 300 K its phonons are strongly damped. Heat then also shifts their frequencies, which is left out, and can change the value by a third or more. The widths and the four-phonon share may be too high, and the conductivity too low, since the crystal has stiff bonds, with phonons up to 953 cm⁻¹, and where such bonds swing, as in a molecular ion, this method can overstate four-phonon scattering.", "A separate calculation of its harmonic spectrum, by frozen waves, found no imaginary mode at its own wavevectors."]}, "run_times": {"this_property": ["Drawing of randomly displaced supercells: 4 s on 4 vCPUs (Intel Xeon).", "r²SCAN single point, 146 runs: from 6 s (66 atoms, 4 k-points) to 33 s (110 atoms, 12 k-points) on 16 vCPUs, summing to 31 min.", "r²SCAN DFPT permittivity and Born charges with their ground state (22 atoms, 24 k-points, further k-points of its own for the field's response): 17 s on 16 vCPUs (AMD EPYC).", "phono3py and FourPhonon, phonon Boltzmann transport with three-phonon scattering and randomly sampled four-phonon processes, after a fit of force constants to given forces (22 atoms, 294 three-phonon q-points): 20 min on 16 vCPUs (AMD EPYC).", "Together these used 14 vCPU-hours."]}}